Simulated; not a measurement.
{"formula": "PdAu8Al2", "space_group": "C2/m", "property": "band gap", "method": {"name": "HSE06, without phonons or spin–orbit coupling", "program": "dft", "known_error": "In our tests HSE06 closed several narrow gaps, of up to 0.3 eV, and an optical one of 0.75 eV. A zero can also be false where the real crystal has a lower symmetry."}, "values": {"band_gap_eV": 0.0, "band_gap_with_spin_orbit_eV": null}, "structure": {"cell": {"a": 14.27, "b": 4.133, "c": 6.614, "beta": 109.54}, "sites": [["Pd", "2a", 0, 0, 0], ["Au", "4i", 0.1059, 0, 0.4625], ["Au", "4i", 0.179, 0, 0.9232], ["Au", "4i", 0.3518, 0, 0.7862], ["Au", "4i", 0.4555, 0, 0.2711], ["Al", "4i", 0.2786, 0, 0.3426]], "relaxed_in": "r²SCAN", "starting_structure": "a calculated one from the Alexandria database"}, "ground_state": {"method": "r²SCAN", "program": "dft", "energy_above_hull_meV_per_atom": 66, "band_gap_eV": 0.0, "band_gap_with_spin_orbit_eV": 0.0, "magnetic_order": "none"}, "notes_on_the_results": {"notes": ["HSE06 with spin–orbit coupling wasn't run, since so plain a metal would have no gap with it either."]}, "run_times": {"this_property": ["HSE06 single point with band energies (11 atoms, 80 k-points, bands at 10 k-points): 47 s on 16 vCPUs (Intel Xeon)."]}}